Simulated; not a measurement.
{"material": "Pnma Co₂Si(100) on P-1 CaGe₂O₅(10-1)", "family": "metals on semiconductors and insulators", "design": {"substrate": "CaGe2O5", "film": "Co2Si", "fit": 1}, "method": "One abrupt interface between two stoichiometric slabs in vacuum, at 0 K, with the film strained to the substrate. Indices are on the axes of each space group's standard setting. Each crystal was relaxed beforehand in r²SCAN+rVV10 in VASP. The learned potential PET-MAD ranked its faces and endings, and with D3 chose the arrangement, and but for magnetic metals and some other magnets set the film's thinning and inner displacements and each slab's far face, which DFT holds as they are. r²SCAN+rVV10 in our DFT code (PAW, 480 eV, dipole correction) relaxed up to 6 Å on each side of the interface, and the same atoms of each slab alone, for up to three pairs of endings. The values are those of the pair with the highest work of separation less the cost of its two cuts, which is the potential's less what the bare slabs gain in DFT. Band edges are those of the unstrained bulk crystals in HSE06, plus any spin–orbit shift from r²SCAN in VASP, lined up by the atoms' potentials in each slab's middle, and followed to the interface along any field there.", "check_against_measurements": {"summary": "The barriers were compared with published measurements on 249 pairs, whatever face was measured and with a pair's two barriers related by its measured gap, and were 0.45 eV off for electrons and 0.53 for holes (root mean square), with the largest misses on wide gaps. Their differences between two substrates under one metal beat predicting none, though for electrons only narrowly without the gaps of over 5 eV, but those between two metals on one substrate didn't: they were 0.44 eV off against 0.38, though 70% of those measured at 0.2 eV or more had the right sign. The works were compared with those of 62 pairs, mostly from liquid drops on ceramics or glass and then raised by 28% (the median by which the solid metals' calculated surface energies exceed their liquids' measured surface tensions), and were 0.76 J/m² too high on average, most of all on nitrides, SiC and diamond, and their differences were worse than predicting none (1.04 against 0.54 J/m²). The dipole is unchecked. Where two metals' barriers were calculated to differ by 0.65 eV or more, the measured difference was typically a third of that, so a ranking of metals is the calculation's, and may not hold in real contacts. The 25 electron barriers that were calculated at 0.6 eV or less, with 1.5 eV or more for holes, were 0.5 eV too low on average. About a fifth of the library was added after this comparison: most of its magnets, ordered alloys and semimetals, every crystal of over 24 atoms, and those with Pr, Nd or a noble gas. Eleven electron barriers with those metals, seven of them Cr's, were then 0.77 eV off, or 0.43 without Cr on BN, which was 2.2 eV too low. Three more were stopped unfinished.", "properties": {"electron barrier": {"bar": "missed, with an error in a change of substrate of 0.63 eV, against a bar of 0.40 and 1.31 for predicting no change", "least_change_taken_as_resolved": "0.65 eV"}, "hole barrier": {"bar": "missed, with an error in a change of substrate of 0.80 eV, against a bar of 0.40 and 1.71 for predicting no change", "least_change_taken_as_resolved": "0.8 eV"}}, "failed": {"a barrier's change between two metals on one substrate": "an error of 0.44 eV, against a bar of 0.40 and 0.38 for predicting no change", "work of separation": "an error in a change of 1.04 J/m², against a bar of 0.45 and 0.54 for predicting no change"}}, "known_limit": "Against measurements of liquid metals on crystals with a gap, this method's works of separation did worse than predicting no change. They are those of ideal, clean faces, and can be many times the measured ones, above all on diamond, SiC and nitrides.", "warnings": ["Co₂Si is taken to have no magnetic order, and so has no spin here, whether or not r²SCAN would give it a moment.", "Nothing tests how far the two crystals would react in time, or whether this interface could be grown. Other faces, endings or oxygen contents can give very different values."], "caution": "Some of these results are doubtful; see the notes after them.", "substrate": {"formula": "CaGe2O5", "space_group": "P-1", "lattice_lengths_A": [5.413, 5.526, 6.858], "face": "(10-1)", "cells_in_the_ending": 1, "outer_planes_before_relaxing": "O₃, Ge at 0.7 Å, Ge at 1.0 Å, Ge at 1.3 Å", "on_the_relaxed_bare_face": "each element's outermost atom lies at a depth of 0.0 Å for O, 0.6 Å for Ge and 2.7 Å for Ca", "hse06_gap_eV": 4.67, "r2scan_rvv10_gap_without_spin_orbit_coupling_eV": 3.48, "spin_orbit_coupling_included": true, "bare_ionisation_energy_eV": 9.07, "bare_electron_affinity_eV": 4.4}, "film": {"formula": "Co2Si", "space_group": "Pnma", "lattice_lengths_A": [4.798, 3.659, 6.982], "face": "(100)", "cells_in_the_ending": 1, "outer_planes_before_relaxing": "Co, Co at 0.4 Å, CoSi at 1.1 Å, CoSi at 1.7 Å", "on_the_relaxed_bare_face": "each element's outermost atom lies at a depth of 0.0 Å for Co and 0.8 Å for Si", "note": "The lattice lengths are the unstrained crystal's, and the bare levels the strained film's.", "bare_work_function_eV": 4.05}, "fit": "3 cells of Co₂Si(100) on 2 of CaGe₂O₅(10-1), with [011] along [101], in 78.1 Å² and 218 atoms; the film is strained by +3.4% and −1.4% in the plane and −0.4% along its normal", "values": {"electron_barrier_eV": 1.83, "hole_barrier_eV": 2.84, "work_of_separation_J_per_m2": 2.29, "shortest_distance_across_A": 1.86, "interface_dipole_eV": -2.18}, "standard_errors": {}, "definitions": {"electron_barrier_eV": "The substrate's conduction edge less the Fermi level.", "hole_barrier_eV": "The Fermi level less the substrate's valence edge.", "work_of_separation_J_per_m2": "The energy to part the interface into two relaxed slabs, with the film still strained.", "shortest_distance_across_A": "The shortest distance between an atom of the substrate and one of the film.", "interface_dipole_eV": "How far joining raises the film's levels against the substrate's, from where a common vacuum level puts them."}, "search": ["the learned potential PET-MAD, with D3's dispersion, relaxed 96 placings of 6 pairs of endings, and has a work of separation of 2.29 J/m² for this one", "CaGe₂O₅ ends, before relaxing and in one cell of its face, in O₃, Ge at 0.7 Å, Ge at 1.0 Å, Ge at 1.3 Å", "Co₂Si ends, before relaxing and in one cell of its face, in Co, Co at 0.4 Å, CoSi at 1.1 Å, CoSi at 1.7 Å"], "other_endings": ["in the same DFT with CaGe₂O₅ ending in O₂, Ca at 0.4 Å, Ge at 0.9 Å, Ca at 1.4 Å and Co₂Si ending in Co, CoSi at 0.7 Å, CoSi at 1.3 Å, Co at 2.0 Å, which ranks 0.27 J/m² behind: electron barrier 0.92 eV, hole barrier 3.75 eV, dipole +1.40 eV and work of separation 1.90 J/m², with a bare ionisation energy of 6.76 eV for CaGe₂O₅, a bare work function of 4.40 eV for Co₂Si and Si–O nearest across (its joined cell's furthest atom, of O, moved 0.97 Å; less sure, for a rearranged bare slab and the start of a reaction or of mixing)", "in the same DFT with Co₂Si ending in Co, CoSi at 0.7 Å, CoSi at 1.3 Å, Co at 2.0 Å, which ranks 0.29 J/m² behind: electron barrier 2.00 eV, hole barrier 2.67 eV, dipole −2.00 eV and work of separation 1.89 J/m², with a bare work function of 4.40 eV for Co₂Si and Co–O nearest across (its joined cell's furthest atom, of O, moved 0.56 Å)"], "bonding": "shortest distance across 1.86 Å (Co–O, the film's atom first); contacts within 1.17 times their covalent radii and 0.7 Å of both atoms' shortest: Co–O 11.5 per nm² at 1.86–2.09 Å, Co–Ge 5.1 per nm² at 2.30–2.59 Å", "structure": {"cell_A": [[-3.35, 7.068, 0.0], [-7.701, -7.068, 0.0], [0.0, 0.0, 43.2]], "symbols": "O O Ca Ge Ca O O O O O Ge Ge Ge O O O O O Ca Ge Ca O O O O O Ge Ge Ge O O O O O Ca Ge Ca O O O O O Ge Ge Ge O O O O O Ca Ge Ca O O O O O Ge Ge Ge O O O O O Ca Ge Ca O O O O O Ge Ge Ge O O O O O Ca Ge Ca O O O O O Ge Ge Ge O O O O O Ca Ge Ca O O O O O Ge Ge Ge O O O O O Ca Ge Ca O O O O O Ge Ge Ge O O O Co Si Si Co Co Co Co Si Si Co Co Co Co Si Si Co Co Co Co Si Si Co Co Co Co Si Si Co Co Co Co Si Si Co Co Co Co Si Si Co Co Co Co Si Si Co Co Co Co Si Si Co Co Co Co Si Si Co Co Co Co Si Si Co Co Co Co Si Si Co Co Co Co Si Si Co Co Co Co Si Si Co Co Co Co Si Si Co Co Co", "substrate_atoms": 128, "positions_from_the_learned_potential_A": [[-4.75, 1.97, 6.53], [-2.31, 0.74, 6.73], [-7.86, -3.15, 7.05], [-3.27, 1.95, 7.51], [-0.4, 0.46, 7.75], [-3.79, 3.63, 8.13], [-1.37, 2.58, 8.3], [-7.31, -1.34, 8.67], [-3.69, 1.09, 9.11], [-10.14, -1.43, 8.77], [-8.74, -0.6, 9.39], [-3.82, 4.63, 9.67], [-8.88, -4.34, 10.02], [-7.42, -3.46, 10.48], [-0.85, 1.1, 10.59], [-2.58, 3.53, 10.67], [-8.57, -0.53, 11.13], [-5.97, -1.4, 11.16], [-4.12, 1.79, 11.5], [-6.93, -0.1, 12.01], [-9.74, -1.99, 12.51], [-2.34, 1.23, 12.83], [-5.27, 0.26, 12.9], [-3.53, 3.4, 13.34], [-7.52, -1.28, 13.47], [-8.55, -3.83, 13.48], [-7.15, -2.92, 14.0], [-2.29, 2.27, 14.32], [-5.13, 0.4, 14.64], [-3.73, 1.3, 15.16], [-10.28, -1.25, 15.17], [-1.04, 1.14, 15.3], [-7.01, -2.79, 15.74], [-2.24, 3.32, 15.81], [-8.07, -0.54, 16.13], [-3.17, 4.64, 16.63], [-8.15, -4.31, 17.14], [-6.28, -1.1, 17.45], [-9.21, -2.06, 17.52], [-1.95, 1.08, 17.97], [-3.76, 3.47, 18.09], [-4.79, 0.92, 18.11], [-3.39, 1.82, 18.63], [-6.23, -0.05, 18.95], [-9.08, -1.93, 19.26], [-7.68, -1.03, 19.8], [-8.68, -3.57, 19.79], [-2.82, 5.86, 19.94], [-3.24, 1.96, 20.36], [-0.58, 1.02, 20.39], [-6.48, -2.83, 20.8], [-1.57, 2.28, 21.2], [-4.35, 0.44, 21.73], [-2.52, 3.68, 21.96], [-7.69, -4.26, 22.17], [-3.74, 5.81, 22.63], [-2.09, 1.08, 22.57], [-8.89, -1.3, 23.69], [-7.3, -0.23, 23.76], [-2.62, 4.61, 23.43], [-7.79, -4.41, 23.9], [-4.13, 3.95, 24.48], [-4.21, 1.03, 24.27], [-9.31, -3.66, 24.51], [-6.92, -5.09, 6.53], [-7.83, 0.74, 6.73], [-5.68, 3.92, 7.05], [-8.79, 1.95, 7.51], [-5.93, 0.46, 7.75], [-5.97, -3.44, 8.13], [-6.9, 2.58, 8.3], [-1.78, -1.34, 8.67], [-9.22, 1.09, 9.11], [-4.61, -1.43, 8.77], [-3.21, -0.6, 9.39], [-6.0, -2.44, 9.67], [-6.7, 2.73, 10.02], [-5.25, 3.61, 10.48], [-6.38, 1.1, 10.59], [-4.76, -3.53, 10.67], [-3.04, -0.53, 11.13], [-3.8, 5.67, 11.16], [-6.29, -5.28, 11.5], [-1.41, -0.1, 12.01], [-4.21, -1.99, 12.51], [-7.87, 1.23, 12.83], [-7.44, -6.81, 12.9], [-5.71, -3.67, 13.34], [-2.0, -1.28, 13.47], [-6.38, 3.24, 13.48], [-4.97, 4.15, 14.0], [-7.81, 2.27, 14.32], [-7.31, -6.67, 14.64], [-9.25, 1.3, 15.16], [-4.76, -1.25, 15.17], [-6.57, 1.14, 15.3], [-4.83, 4.28, 15.74], [-4.41, -3.75, 15.81], [-2.54, -0.54, 16.13], [-5.35, -2.42, 16.63], [-5.98, 2.76, 17.14], [-4.1, 5.97, 17.45], [-3.68, -2.06, 17.52], [-7.47, 1.08, 17.97], [-5.94, -3.6, 18.09], [-6.97, -6.15, 18.11], [-8.91, 1.82, 18.63], [-0.7, -0.05, 18.95], [-3.56, -1.92, 19.27], [-2.15, -0.99, 19.77], [-6.55, 3.55, 19.91], [-4.99, -1.18, 19.94], [-8.8, 1.99, 20.37], [-6.14, 1.05, 20.4], [-4.41, 4.23, 20.79], [-7.16, 2.25, 21.33], [-9.95, 0.42, 21.82], [-4.74, -3.47, 22.2], [-5.48, 2.61, 22.3], [-6.05, -1.17, 22.77], [-7.82, 0.95, 22.52], [-3.19, -1.34, 22.71], [-1.81, -0.4, 23.53], [-4.61, -2.19, 23.47], [-5.09, 2.49, 24.01], [-6.46, -3.68, 24.8], [-7.52, -6.11, 24.17], [-6.62, 2.44, 24.89], [-5.23, -0.25, 36.67], [-5.1, 2.0, 36.57], [-3.43, -1.44, 36.11], [-6.9, 3.25, 35.97], [-7.02, 0.9, 35.48], [-4.97, 4.75, 35.12], [-5.08, 2.37, 34.35], [-5.21, 0.0, 34.36], [-6.88, 3.57, 33.76], [-3.4, -1.16, 33.73], [-6.95, 1.25, 33.06], [-5.02, 4.37, 32.7], [-5.22, -0.28, 32.08], [-5.09, 2.05, 31.94], [-3.42, -1.48, 31.45], [-6.89, 3.26, 31.33], [-7.02, 0.81, 30.7], [-4.96, 4.79, 30.33], [-5.07, 2.37, 29.67], [-5.21, 0.03, 29.55], [-6.86, 3.57, 29.05], [-3.4, -1.15, 28.96], [-6.94, 1.26, 28.3], [-5.02, 4.42, 27.89], [-5.2, -0.25, 27.26], [-5.06, 2.06, 27.24], [-3.44, -1.51, 26.66], [-6.92, 3.2, 26.6], [-7.11, 0.84, 25.85], [-4.88, 5.5, 25.54], [-8.91, -0.25, 36.67], [-8.79, 2.0, 36.57], [-7.11, -1.44, 36.11], [-7.24, -3.82, 35.97], [-7.35, -6.16, 35.48], [-5.3, -2.32, 35.12], [-5.41, -4.7, 34.35], [-8.89, 0.0, 34.36], [-7.21, -3.5, 33.76], [-7.09, -1.16, 33.73], [-7.29, -5.82, 33.06], [-5.35, -2.7, 32.7], [-8.9, -0.28, 32.08], [-8.77, 2.05, 31.94], [-7.1, -1.48, 31.45], [-7.23, -3.81, 31.33], [-7.35, -6.24, 30.71], [-5.28, -2.26, 30.34], [-5.4, -4.7, 29.67], [-8.88, 0.03, 29.61], [-7.21, -3.5, 29.07], [-7.08, -1.17, 28.97], [-7.31, -5.78, 28.33], [-5.31, -2.7, 27.97], [-8.91, -0.23, 27.33], [-8.79, 2.02, 27.16], [-7.08, -1.35, 26.7], [-7.19, -3.79, 26.59], [-7.52, -6.36, 26.01], [-5.36, -2.42, 25.61], [-1.55, -0.25, 36.67], [-1.42, 2.0, 36.57], [-3.09, 5.63, 36.11], [-3.22, 3.25, 35.97], [-3.33, 0.9, 35.48], [-8.98, -2.32, 35.12], [-1.39, 2.37, 34.35], [-1.52, 0.0, 34.36], [-3.2, 3.57, 33.76], [-3.07, 5.91, 33.73], [-3.27, 1.25, 33.06], [-9.04, -2.7, 32.7], [-1.53, -0.28, 32.08], [-1.4, 2.05, 31.94], [-3.08, 5.59, 31.45], [-3.21, 3.26, 31.33], [-3.36, 0.82, 30.7], [-8.95, -2.28, 30.33], [-1.4, 2.36, 29.68], [-1.53, 0.01, 29.69], [-3.2, 3.58, 29.03], [-3.06, 5.91, 29.03], [-3.26, 1.29, 28.32], [-9.02, -2.73, 27.92], [-1.55, -0.17, 27.46], [-1.42, 2.07, 27.12], [-3.06, 5.6, 26.82], [-3.25, 3.26, 26.54], [-3.31, 0.75, 25.94], [-8.97, -2.07, 25.61]], "relaxed_positions_A": [[-4.75, 1.97, 6.53], [-2.31, 0.74, 6.73], [-7.86, -3.15, 7.05], [-3.27, 1.95, 7.51], [-0.4, 0.46, 7.75], [-3.79, 3.63, 8.13], [-1.37, 2.58, 8.3], [-7.31, -1.34, 8.67], [-3.69, 1.09, 9.11], [-10.14, -1.43, 8.77], [-8.74, -0.6, 9.39], [-3.82, 4.63, 9.67], [-8.88, -4.34, 10.02], [-7.42, -3.46, 10.48], [-0.85, 1.1, 10.59], [-2.58, 3.53, 10.67], [-8.57, -0.53, 11.13], [-5.97, -1.4, 11.16], [-4.12, 1.79, 11.5], [-6.93, -0.1, 12.01], [-9.74, -1.99, 12.51], [-2.34, 1.23, 12.83], [-5.27, 0.26, 12.9], [-3.53, 3.4, 13.34], [-7.52, -1.28, 13.47], [-8.55, -3.83, 13.48], [-7.15, -2.92, 14.0], [-2.29, 2.27, 14.32], [-5.13, 0.4, 14.64], [-3.73, 1.3, 15.16], [-10.28, -1.25, 15.17], [-1.04, 1.14, 15.3], [-7.01, -2.79, 15.74], [-2.24, 3.32, 15.81], [-8.07, -0.54, 16.13], [-3.17, 4.64, 16.63], [-8.15, -4.31, 17.14], [-6.28, -1.1, 17.45], [-9.21, -2.06, 17.52], [-1.95, 1.08, 17.97], [-3.76, 3.47, 18.09], [-4.79, 0.92, 18.11], [-3.39, 1.82, 18.63], [-6.23, -0.05, 18.95], [-9.08, -1.93, 19.26], [-7.67, -1.03, 19.79], [-8.69, -3.57, 19.77], [-2.82, 5.86, 19.94], [-3.24, 1.95, 20.36], [-0.57, 1.02, 20.39], [-6.47, -2.85, 20.77], [-1.57, 2.28, 21.2], [-4.34, 0.43, 21.72], [-2.51, 3.69, 21.94], [-7.69, -4.25, 22.16], [-3.74, 5.81, 22.63], [-2.06, 1.08, 22.58], [-8.89, -1.29, 23.69], [-7.3, -0.25, 23.75], [-2.62, 4.61, 23.42], [-7.79, -4.41, 23.89], [-4.13, 3.94, 24.44], [-4.2, 1.01, 24.24], [-9.3, -3.64, 24.49], [-6.92, -5.09, 6.53], [-7.83, 0.74, 6.73], [-5.68, 3.92, 7.05], [-8.79, 1.95, 7.51], [-5.93, 0.46, 7.75], [-5.97, -3.44, 8.13], [-6.9, 2.58, 8.3], [-1.78, -1.34, 8.67], [-9.22, 1.09, 9.11], [-4.61, -1.43, 8.77], [-3.21, -0.6, 9.39], [-6.0, -2.44, 9.67], [-6.7, 2.73, 10.02], [-5.25, 3.61, 10.48], [-6.38, 1.1, 10.59], [-4.76, -3.53, 10.67], [-3.04, -0.53, 11.13], [-3.8, 5.67, 11.16], [-6.29, -5.28, 11.5], [-1.41, -0.1, 12.01], [-4.21, -1.99, 12.51], [-7.87, 1.23, 12.83], [-7.44, -6.81, 12.9], [-5.71, -3.67, 13.34], [-2.0, -1.28, 13.47], [-6.38, 3.24, 13.48], [-4.97, 4.15, 14.0], [-7.81, 2.27, 14.32], [-7.31, -6.67, 14.64], [-9.25, 1.3, 15.16], [-4.76, -1.25, 15.17], [-6.57, 1.14, 15.3], [-4.83, 4.28, 15.74], [-4.41, -3.75, 15.81], [-2.54, -0.54, 16.13], [-5.35, -2.42, 16.63], [-5.98, 2.76, 17.14], [-4.1, 5.97, 17.45], [-3.68, -2.06, 17.52], [-7.47, 1.08, 17.97], [-5.94, -3.6, 18.09], [-6.97, -6.15, 18.11], [-8.91, 1.82, 18.63], [-0.7, -0.05, 18.95], [-3.56, -1.92, 19.27], [-2.15, -0.99, 19.77], [-6.55, 3.55, 19.9], [-4.99, -1.18, 19.95], [-8.8, 1.98, 20.37], [-6.14, 1.04, 20.4], [-4.42, 4.23, 20.79], [-7.16, 2.24, 21.32], [-9.96, 0.43, 21.84], [-4.74, -3.47, 22.2], [-5.48, 2.6, 22.28], [-6.04, -1.18, 22.76], [-7.81, 0.94, 22.52], [-3.18, -1.36, 22.69], [-1.81, -0.42, 23.54], [-4.59, -2.2, 23.45], [-5.08, 2.48, 23.99], [-6.48, -3.64, 24.8], [-7.46, -6.1, 24.17], [-6.57, 2.41, 24.91], [-5.24, -0.22, 36.69], [-5.12, 2.03, 36.58], [-3.44, -1.41, 36.13], [-6.92, 3.28, 35.98], [-7.03, 0.93, 35.49], [-4.98, 4.77, 35.14], [-5.09, 2.39, 34.37], [-5.22, 0.03, 34.38], [-6.89, 3.6, 33.78], [-3.42, -1.14, 33.74], [-6.97, 1.27, 33.08], [-5.03, 4.39, 32.71], [-5.23, -0.26, 32.09], [-5.1, 2.08, 31.95], [-3.43, -1.46, 31.46], [-6.91, 3.29, 31.35], [-7.04, 0.83, 30.71], [-4.96, 4.81, 30.32], [-5.08, 2.4, 29.69], [-5.22, 0.07, 29.55], [-6.88, 3.59, 29.06], [-3.41, -1.13, 28.97], [-6.96, 1.29, 28.32], [-5.05, 4.42, 27.9], [-5.22, -0.23, 27.27], [-5.09, 2.1, 27.27], [-3.46, -1.49, 26.68], [-6.96, 3.24, 26.55], [-7.13, 0.82, 25.85], [-4.91, 5.42, 25.55], [-8.93, -0.22, 36.69], [-8.8, 2.03, 36.58], [-7.12, -1.41, 36.13], [-7.25, -3.79, 35.98], [-7.36, -6.14, 35.49], [-5.31, -2.3, 35.14], [-5.42, -4.68, 34.37], [-8.9, 0.03, 34.38], [-7.23, -3.47, 33.78], [-7.1, -1.14, 33.74], [-7.3, -5.79, 33.08], [-5.37, -2.67, 32.71], [-8.92, -0.26, 32.09], [-8.79, 2.08, 31.95], [-7.11, -1.46, 31.46], [-7.24, -3.78, 31.35], [-7.37, -6.22, 30.72], [-5.28, -2.23, 30.33], [-5.41, -4.68, 29.69], [-8.89, 0.06, 29.59], [-7.22, -3.47, 29.07], [-7.08, -1.15, 28.99], [-7.32, -5.76, 28.34], [-5.34, -2.69, 27.97], [-8.94, -0.21, 27.34], [-8.81, 2.05, 27.19], [-7.12, -1.36, 26.73], [-7.24, -3.83, 26.56], [-7.49, -6.33, 26.01], [-5.4, -2.36, 25.59], [-1.56, -0.22, 36.69], [-1.43, 2.03, 36.58], [-3.11, 5.65, 36.13], [-3.23, 3.28, 35.98], [-3.35, 0.93, 35.49], [-9.0, -2.3, 35.14], [-1.41, 2.39, 34.37], [-1.54, 0.03, 34.38], [-3.21, 3.6, 33.78], [-3.08, 5.93, 33.74], [-3.28, 1.27, 33.08], [-9.05, -2.67, 32.71], [-1.55, -0.26, 32.09], [-1.42, 2.08, 31.95], [-3.1, 5.61, 31.46], [-3.22, 3.29, 31.35], [-3.37, 0.84, 30.71], [-8.96, -2.25, 30.32], [-1.41, 2.39, 29.69], [-1.53, 0.04, 29.66], [-3.21, 3.59, 29.03], [-3.07, 5.93, 29.04], [-3.27, 1.31, 28.32], [-9.03, -2.72, 27.92], [-1.56, -0.17, 27.43], [-1.45, 2.07, 27.1], [-3.08, 5.6, 26.82], [-3.28, 3.25, 26.57], [-3.33, 0.76, 25.92], [-9.0, -2.09, 25.62]], "largest_force_eV_per_A": 0.033}, "notes_on_the_results": {"warnings": ["The joined cell has rearranged, moving an atom of O in CaGe₂O₅ by 1.2 Å, and another search could end elsewhere.", "The crystals have begun to react or mix, and the values include that. These atoms have lost at least half of their shortest bonds to their own crystal, and are bonded to the other: 2 O of CaGe₂O₅ (from Ge to Co).", "Co₂Si relaxed to a volume 6% under that of the measured structure from which it started."]}, "run_times": ["structure search with the learned potential PET-MAD and D3 (218 atoms): 1,198 s on 16 vCPUs (AMD EPYC).", "r²SCAN+rVV10 potentials and edges of a bulk crystal in our DFT code (16 atoms): 7 s on 16 vCPUs (AMD EPYC).", "HSE06 band edges of a bulk crystal in our DFT code (16 atoms): 16 s on 16 vCPUs (AMD EPYC).", "r²SCAN+rVV10 relaxation of a slab in our DFT code, 7 runs (90 to 218 atoms): 91 to 1,403 s each on 16 vCPUs (AMD EPYC).", "r²SCAN+rVV10 single point of a slab in our DFT code, 3 runs (218 atoms): 243 to 412 s each on 60 vCPUs (AMD EPYC, Intel Xeon).", "r²SCAN+rVV10 single point of a slab in our DFT code, 4 runs (90 to 128 atoms): 139 to 198 s each on 16 vCPUs (AMD EPYC)."]}